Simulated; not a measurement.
{"material": "MgS/GaAs on Hg₀.₃₁₂₅Mg₀.₆₈₇₅S(110)", "family": "junctions between semiconductors of different families", "design": {"substrate": "Hg0.3125Mg0.6875S", "face": "110", "first": "MgS", "second": "GaAs"}, "junction": "MgS/GaAs on Hg₀.₃₁₂₅Mg₀.₆₈₇₅S(110)", "substrate": "Hg0.3125Mg0.6875S", "face": "110", "method": "VASP. Each layer is strained to the substrate's lattice and relaxed in r²SCAN+rVV10. Its band edges are HSE06's, plus the shift that spin–orbit coupling gives the valence edge in r²SCAN. A superlattice of the two, relaxed in r²SCAN, lines them up. An alloy's conduction edge is the centre of its lowest unfolded valley.", "check_against_measurements": {"summary": "Against 14 measured junctions between families, the barrier for holes missed by 0.38 eV on average and by up to 0.75. Ten have germanium or its tin alloy as one side, six of them from one laboratory, and all ten steps came out too large in size. Only two join a III–V to a II–VI, and both came out about 0.2 eV too small. The other two, with silicon and copper chloride, came out 0.6 eV too small, and silicon-rich layers were left out of these rules after that was seen. Ten were measured on (001), where the offset depends on the interface's make-up, and all were calculated on (110). Barriers for electrons missed by 0.34 on average, their changes were no better than predicting none, and the gaps weren't scored.", "properties": {"barrier for holes": {"bar": "missed, with values 0.38 eV off on average against a bar of 0.34, though its error in a change is 0.17 where predicting no change has 0.49", "least_change_taken_as_resolved": "0.65 eV"}}, "failed": {"barrier for electrons": "an error in a change of 0.34 eV, against a bar of 0.17 and 0.33 for predicting no change"}}, "limits": "The atoms are at rest and the interfaces abrupt. Each layer is taken as coherent and uniform, whether or not it could be grown so. This method's gaps are mostly too small, by up to about 0.3 eV in cubic III–V compounds, 0.5 in cubic II–VI ones and 0.9 in ZnO, so it can close a narrow gap that is really open. Real interfaces between families mix and dope each other, which is left out.", "definition": "A barrier is the step in energy that a carrier meets in passing from the first layer into the second, as the mean of the superlattice's two interfaces. For electrons it is the second layer's conduction edge less the first's, and for holes the first layer's valence edge less the second's.", "barriers_eV": {"HSE06": {"electrons": -0.691, "holes": -2.556}, "HSE06 with spin–orbit coupling": {"electrons": -0.691, "holes": -2.617}}, "alignment_as_calculated": "of type I, with both carriers in the second layer", "first_layer": {"material": "MgS", "cell": "four atoms", "unstrained_a_by_Vegards_law_A": 5.647, "mean_strain_in_plane_percent": 1.45, "strain_along_growth_axis_percent": -1.21, "mean_tensile_stress_in_plane_GPa": 1.5, "mean_bond_lengths_A": {"Mg–S": 2.459}, "band_gap_eV": {"HSE06": 4.372, "HSE06 with spin–orbit coupling": 4.364}, "HSE06_valleys_above_conduction_edge_eV": {"Γ": [0.0], "X": [0.39, 0.39, 0.41], "Δ": [0.59, 0.59, 0.6], "L": [1.69, 1.69, 1.79, 1.79]}, "r2SCAN_splitting_of_top_two_valence_bands_eV": 0.115, "structure_before_relaxing": {"cell_A": [[4.051, 0.0, 0.0], [0.0, 5.729, 0.0], [0.0, 0.0, 3.959]], "symbols": ["Mg", "S", "Mg", "S"], "positions_A": [[0.0, 0.0, 0.99], [0.0, 1.432, 2.969], [2.026, 2.864, 2.969], [2.026, 4.297, 0.99]]}, "structure_after_relaxing": {"cell_A": [[4.051, 0.0, 0.0], [0.0, 5.729, 0.0], [0.0, 0.0, 3.945]], "symbols": ["Mg", "S", "Mg", "S"], "positions_A": [[0.0, -0.012, 0.986], [-0.0, 1.444, 2.959], [2.026, 2.852, 2.959], [2.026, 4.309, 0.986]]}}, "second_layer": {"material": "GaAs", "cell": "four atoms", "unstrained_a_by_Vegards_law_A": 5.651, "mean_strain_in_plane_percent": 1.38, "strain_along_growth_axis_percent": -0.7, "mean_tensile_stress_in_plane_GPa": 2.2, "mean_bond_lengths_A": {"Ga–As": 2.464}, "band_gap_eV": {"HSE06": 1.125, "HSE06 with spin–orbit coupling": 1.055}, "HSE06_valleys_above_conduction_edge_eV": {"Γ": [0.0], "L": [0.37, 0.37, 0.56, 0.56], "Δ": [0.8, 0.8, 0.85], "X": [0.85, 0.85, 0.84]}, "r2SCAN_splitting_of_top_two_valence_bands_eV": 0.117, "structure_before_relaxing": {"cell_A": [[4.051, 0.0, 0.0], [0.0, 5.729, 0.0], [0.0, 0.0, 3.963]], "symbols": ["Ga", "As", "Ga", "As"], "positions_A": [[0.0, 0.0, 0.991], [0.0, 1.432, 2.972], [2.026, 2.864, 2.972], [2.026, 4.297, 0.991]]}, "structure_after_relaxing": {"cell_A": [[4.051, 0.0, 0.0], [0.0, 5.729, 0.0], [0.0, 0.0, 3.968]], "symbols": ["Ga", "As", "Ga", "As"], "positions_A": [[-0.0, -0.007, 0.992], [0.0, 1.44, 2.976], [2.026, 2.857, 2.976], [2.026, 4.304, 0.992]]}}, "superlattice_before_relaxing": {"cell_A": [[4.051, 0.0, 0.0], [0.0, 5.729, 0.0], [0.0, 0.0, 31.652]], "symbols": ["Mg", "S", "Mg", "S", "Mg", "S", "Mg", "S", "Mg", "S", "Mg", "S", "Mg", "S", "Mg", "S", "Ga", "As", "Ga", "As", "Ga", "As", "Ga", "As", "Ga", "As", "Ga", "As", "Ga", "As", "Ga", "As"], "positions_A": [[4.051, 5.717, 0.986], [4.051, 1.444, 2.959], [2.026, 2.852, 2.959], [2.026, 4.309, 0.986], [4.051, 5.717, 4.931], [4.051, 1.444, 6.904], [2.026, 2.852, 6.904], [2.026, 4.309, 4.931], [4.051, 5.717, 8.876], [4.051, 1.444, 10.848], [2.026, 2.852, 10.848], [2.026, 4.309, 8.876], [4.051, 5.717, 12.821], [4.051, 1.444, 14.793], [2.026, 2.852, 14.793], [2.026, 4.309, 12.821], [4.051, 5.722, 16.772], [4.051, 1.44, 18.756], [2.026, 2.857, 18.756], [2.026, 4.304, 16.772], [4.051, 5.722, 20.74], [4.051, 1.44, 22.724], [2.026, 2.857, 22.724], [2.026, 4.304, 20.74], [4.051, 5.722, 24.708], [4.051, 1.44, 26.692], [2.026, 2.857, 26.692], [2.026, 4.304, 24.708], [4.051, 5.722, 28.676], [4.051, 1.44, 30.66], [2.026, 2.857, 30.66], [2.026, 4.304, 28.676]]}, "superlattice_after_relaxing": {"cell_A": [[4.051, 0.0, 0.0], [0.0, 5.729, 0.0], [0.0, 0.0, 31.652]], "symbols": ["Mg", "S", "Mg", "S", "Mg", "S", "Mg", "S", "Mg", "S", "Mg", "S", "Mg", "S", "Mg", "S", "Ga", "As", "Ga", "As", "Ga", "As", "Ga", "As", "Ga", "As", "Ga", "As", "Ga", "As", "Ga", "As"], "positions_A": [[4.051, 5.602, 1.013], [4.051, 1.296, 3.005], [2.026, 2.687, 2.949], [2.026, 4.178, 0.979], [4.051, 5.562, 4.958], [4.051, 1.301, 6.92], [2.025, 2.705, 6.893], [2.026, 4.159, 4.916], [4.051, 5.569, 8.887], [4.051, 1.294, 10.863], [2.025, 2.697, 10.821], [2.025, 4.165, 8.86], [4.051, 5.551, 12.831], [4.051, 1.314, 14.8], [2.026, 2.737, 14.767], [2.026, 4.161, 12.774], [4.051, 5.789, 16.846], [4.051, 1.614, 18.741], [2.026, 3.039, 18.756], [2.026, 4.415, 16.742], [4.051, 5.879, 20.725], [4.051, 1.594, 22.714], [2.026, 3.01, 22.732], [2.026, 4.461, 20.752], [4.051, 5.875, 24.699], [4.051, 1.597, 26.679], [2.026, 3.015, 26.707], [2.026, 4.458, 24.717], [4.051, 5.904, 28.675], [4.051, 1.551, 30.69], [2.025, 2.924, 30.585], [2.026, 4.479, 28.691]]}, "run_times": ["r²SCAN+rVV10 relaxation of a strained layer in VASP, 2 runs (4 atoms): 118 to 136 s each on 16 vCPUs (AMD EPYC, Intel Xeon).", "r²SCAN and HSE06 levels of a strained layer in VASP, 2 runs (4 atoms): 91 to 169 s each on 16 vCPUs (AMD EPYC).", "r²SCAN levels of a strained layer, without and with spin–orbit coupling, in VASP, 2 runs (4 atoms): 44 to 51 s each on 16 vCPUs (AMD EPYC).", "r²SCAN relaxation of the superlattice in VASP (32 atoms): 1,310 s on 16 vCPUs (AMD EPYC)."]}